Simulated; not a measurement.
{"formula": "LaIr2Al9", "space_group": "I4_1/amd", "property": "optical response and colour of a metal", "method": {"name": "r²SCAN", "program": "dft", "known_error": "In our tests on 21 metals, its reflectance near 633 nm missed the measured one by 4 percentage points in the median, but by 19 to 28 in copper, TiN and AuAl₂, and in an earlier test by 38 in VN."}, "notes": ["The spectrum is that of independent particles, without local fields or spin–orbit coupling. The free electrons' damping isn't calculated, but taken as 0.1 eV. The transitions between bands are smeared by 0.1 eV, and their lifetimes, which would smooth peaks and dips, are left out.", "A reflectance is a flat surface's at normal incidence, and the colour is that of its mirror reflection in daylight. They and ε are means over polarisations. The film is free-standing and has that mean ε, and the sunlight is AM1.5G. The sphere is far smaller than the wavelength, and a value for a range is a mean over photon energy.", "r²SCAN misplaces the f levels of La, so the transitions from or to them are unreliable.", "The lowest plasmon is taken as the first energy at which ε₁ rises through zero with an ε₂ under 2, or under 5 if that zero is sharp. The strongest peak of energy loss can lie far higher. Over 8 eV ε₁ often grazes zero, so the plasmon can be many eV wide, and another zero could have counted. Its energy hasn't been tested against measurement."], "values": {"unscreened_plasma_energy_of_free_electrons_eV": 2.56, "least_unscreened_plasma_energy_over_polarisations_eV": 1.93, "polarisation_of_plasmon_and_onset": "along c", "lowest_plasmon_eV": 16.47, "interband_onset_eV": null, "reflectance_percent": {"450 nm": 57, "550 nm": 58, "633 nm": 58, "650 nm": 59}, "permittivity_at_633_nm": {"ε1": 0.44, "ε2": 27}, "interband_ε2": {"0.5 eV": 85, "0.75 eV": 51, "1 eV": 39, "1.25 eV": 33, "1.5 eV": 27, "2 eV": 26, "3 eV": 18, "5 eV": 11}, "colour_CIELAB": {"L*": 80, "a*": 1, "b*": 1, "C*": 1}, "sunlight_absorbed_by_an_opaque_piece_percent": 39, "daylight_through_a_10_nm_film_percent": 18, "width_of_hyperbolic_range_eV": 0.0, "absorption_of_a_small_sphere_in_water_um2_per_um3": {"400 to 700 nm": 12, "700 to 1350 nm": 4.3}, "mean_interband_ε2_from_800_to_2500_nm": 43}, "structure": {"origin_choice": 2, "cell": {"a": 10.696, "c": 7.009}, "sites": [["La", "4a", 0, 0.75, 0.125], ["Ir", "8d", 0, 0, 0.5], ["Al", "4b", 0, 0.25, 0.375], ["Al", "32i", 0.1227, 0.0483, 0.1872]], "relaxed_in": "r²SCAN", "starting_structure": "a calculated one from the Alexandria database"}, "ground_state": {"method": "r²SCAN", "program": "dft", "energy_above_hull_meV_per_atom": 20, "magnetic_order": "none"}, "notes_on_the_results": {"notes": ["The free electrons' plasma energy is 2.56 eV (1.9 across c and 3.5 along c). The plasmon is given for light polarised along c, where the crystal conducts best. With the transitions between bands, the lowest plasmon lies at 16.47 eV, where that polarisation's ε₁ rises through zero and ε₂, with the free electrons' part, is 0.42.", "For light polarised along c, the ε₂ of the transitions between bands is already over 1 at 0.3 eV, the lowest energy that is looked at, so no onset is given. A clear window, in which it stays under 1 just above the plasmon, is looked for only where the plasmon lies under 5 eV.", "At 633 nm, by axis, ε is 2.2 + 30i across c and −3.1 + 21i along c.", "The absorption of a small sphere of it in water has no strong, clear peak between 0.5 and 5 eV, but rises to 50 μm² per μm³ by 5 eV. The sphere's plasmon needs ε₁ near −3.5 and a small ε₂.", "From 0.34 eV to 2.15 eV, ε₁ is negative for one polarisation and positive for another. But to count as hyperbolic it has to be larger in size than ε₂ in both, and no such range is 0.05 eV wide. Within that stretch it comes nearest at 1.46 eV, where ε is 8.2 + 28i across c and −7.3 + 25i along c."]}, "run_times": {"this_property": ["r²SCAN single point with independent-particle optics (24 atoms, 160 k-points, 80-point k-mesh for the optics, 236 bands, k·p interpolation between the k-points): 48 s on 16 vCPUs (AMD EPYC)."]}}